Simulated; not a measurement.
{"formula": "Ni(IO3)2", "space_group": "P2_1", "property": "magnetic ordering temperature, exchange couplings and magnons", "method": {"name": "r²SCAN fit to collinear orders' energies, with a classical Monte Carlo", "program": "The DFT code and UppASD 6.0.2", "known_error": "On insulators in our tests, it came within a quarter of the measured ordering temperature for 8 of 17, and was mostly too high."}, "notes": ["The couplings are from the energies of collinear orders, with the relaxed crystal held. 21 runs were made, in cells of up to 36 atoms. The k-meshes have 18 to 36 points.", "The magnons are from linear spin-wave theory without anisotropy.", "The Curie–Weiss temperature is much rougher than an ordering temperature, and can have the wrong sign where couplings compete.", "A coupling's neighbours are the number of such pairs that an atom of its first site has, on average.", "With the same couplings, quantum spins S would have mean-field and Curie–Weiss temperatures (S + 1)/S times as large as these classical ones.", "For Cr, Mn, Fe and Ni, r²SCAN's couplings are about 1.2 to 2.2 times too strong (judging by Alaei et al., arXiv:2504.15764). Classical spins order too low, which partly hides that in the temperature.", "The values leave out spin–orbit coupling.", "The remaining notes are on the crystal's structure and ground state.", "r²SCAN can choose the wrong magnetic order, or give one to a crystal that really has none."], "caution": "Some of these results are doubtful; see the notes after them.", "values": {"neel_temperature_K": 3.2, "mean_field_temperature_K": 5.5, "curie_weiss_temperature_K": -1.9, "model_keeps_the_order": true, "magnon_bandwidth_meV": 3.2, "fastest_magnon_speed_km_per_s": 1.0, "slowest_magnon_speed_km_per_s": 0.14, "mean_spins_with_what_they_induce_μB": {"Ni": 2.0}, "chief_couplings": [{"pair": "Ni–Ni", "distance_Å": 5.17, "neighbours": 2, "spins": "parallel", "J_meV": -0.15}, {"pair": "Ni–Ni", "distance_Å": 5.42, "neighbours": 2, "spins": "parallel", "J_meV": -0.22}, {"pair": "Ni–Ni", "distance_Å": 5.83, "neighbours": 2, "spins": "parallel", "J_meV": 0.22}, {"pair": "Ni–Ni", "distance_Å": 5.96, "neighbours": 2, "spins": "opposed", "J_meV": -0.35}, {"pair": "Ni–Ni", "distance_Å": 6.01, "neighbours": 2, "spins": "parallel", "J_meV": 0.37}, {"pair": "Ni–Ni", "distance_Å": 6.12, "neighbours": 2, "spins": "opposed", "J_meV": -0.13}]}, "structure": {"cell": {"a": 5.424, "b": 5.169, "c": 9.317, "beta": 90.19}, "sites": [["Ni", "2a", 0.2328, 0, 0.2458], ["I", "2a", 0.2612, 0.4258, 0.5682], ["I", "2a", 0.2693, 0.9056, 0.9004], ["O", "2a", 0.0182, 0.7621, 0.3708], ["O", "2a", 0.0891, 0.7067, 0.7764], ["O", "2a", 0.1519, 0.7804, 0.0697], ["O", "2a", 0.3375, 0.2061, 0.4214], ["O", "2a", 0.4432, 0.2208, 0.1048], ["O", "2a", 0.4718, 0.2784, 0.6982]], "relaxed_in": "r²SCAN", "starting_structure": "a calculated one from the Alexandria database"}, "ground_state": {"method": "r²SCAN", "program": "dft", "energy_above_hull_meV_per_atom": 0, "magnetic_order": "antiferromagnetic"}, "notes_on_the_results": {"notes": ["They are fitted to E = −Σ J e·e over pairs of unit vectors, so a positive J favours parallel spins. There are 7 couplings, out to 7.5 Å, which take in those of longer bonds. Of the couplings, 1 is too small to tell from none, and taken as none. The fit has no separate term for one bond within that reach, at 7.49 Å, so its coupling is either missing or taken in by others. The fit misses the energies by 0.09 meV per spin, where those energies span 2.1 meV per spin. So large a misfit could hide weak couplings that matter, so the results are rough.", "All of one atom's couplings add up to: Ni +1.42 meV. In such a sum each counts as positive where it favours this order. In the model, parallel spins lie 0.95 meV per spin above this order, with the structure held.", "In the model this order is stable against every small turn, so no spiral, canting or other order lies lower.", "Couplings that oppose this order cancel 34% of those that favour it. The Monte Carlo's figure is sensitive to errors in that share.", "The remaining notes are on the crystal's structure and ground state.", "Without a U, the gap in r²SCAN of a compound with moments on an open d shell can be several times too narrow."]}, "run_times": {"this_property": ["r²SCAN single point, 20 runs (spin-polarised): from 17 s to 60 s (both of those: 36 atoms, 24 k-points) on 16 vCPUs (Intel Xeon), summing to 10 min.", "r²SCAN single point (18 atoms, 36 k-points, spin-polarised): 33 s on 4 vCPUs (Intel Xeon).", "UppASD, classical Heisenberg Monte Carlo temperature scan with the model's ground state and spin waves (4 spins and 24 couplings per cell, supercells of some thousands of spins): 16 s on 16 vCPUs (Intel Xeon).", "Together these used 2.9 vCPU-hours."]}}